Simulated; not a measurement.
{"formula": "TlCeMgBr6", "space_group": "P-31c", "property": "refractive index and optical absorption", "method": {"name": "r²SCAN+U by independent particles, moved to HSE06's gap, without excitons, local fields, phonons or spin–orbit coupling", "program": "dft", "known_error": "We have no test on magnets, and in our tests on 54 other crystals with direct gaps over 1.2 eV, it missed the refractive index measured below the gap by 3% on average."}, "notes": ["Spin–orbit coupling, which is left out, splits a partly filled f shell, and may change the gap and this spectrum markedly.", "The onsets share the error of HSE06's gap. We have no test on such magnets, and in our tests on 44 magnetic insulators of 3d metals HSE06 missed the measured gap by 0.7 eV on average.", "The remaining notes are on the crystal's structure and ground state.", "In our tests on UO₂, CeO₂ and CeF₃, the gap in r²SCAN+U was about 1 to 3 eV too narrow (against the measured gaps in Chen and Kaltsoyannis, J. Phys. Chem. C 126, 11426, 2022; Lukens et al., Chemical Science, 2023; and Itoh et al., Journal of Luminescence, 2009).", "r²SCAN+U can choose the wrong magnetic order, or give one to a crystal that really has none."], "caution": "Some of these results are doubtful; see the notes after them.", "values": {"refractive_index_at_long_wavelengths": 1.74, "electronic_permittivity": 3.01, "refractive_index_at_589_nm": 1.76, "refractive_index_at_589_nm_by_polarisation": {"across c": 1.77, "along c": 1.75}, "birefringence_at_long_wavelengths": 0.016, "birefringence_at_589_nm": 0.017, "abbe_number": 41, "onset_of_direct_absorption_at_1_per_μm_eV": 5.59, "onset_above_band_gap_eV": 1.08, "onset_of_direct_absorption_at_10_per_μm_eV": 6.88, "direct_absorption_at_589_nm_per_μm": 0, "efficiency_of_an_ideal_solar_cell_0.5_μm_thick_by_direct_absorption_percent": 0.0}, "structure": {"cell": {"a": 7.298, "c": 14.202}, "sites": [["Tl", "2b", 0, 0, 0], ["Ce", "2c", "1/3", "2/3", 0.25], ["Mg", "2d", "2/3", "1/3", 0.25], ["Br", "12i", 0.024, 0.3801, 0.6379]], "relaxed_in": "r²SCAN+U (U = 1 eV on Ce)", "starting_structure": "a calculated one from the Alexandria database"}, "ground_state": {"method": "r²SCAN+U", "program": "dft", "energy_above_hull_meV_per_atom": 41, "magnetic_order": "ferromagnetic", "kind_of_order_is_decided_in_this_method": false}, "notes_on_the_results": {"notes": ["Every transition is moved up by 2.38 eV, which makes the least direct gap 4.52 eV, as in HSE06. That is also its band gap, to within 0.02 eV.", "The transition across r²SCAN+U's least direct gap, at M, is forbidden or nearly so: its Kane energy 2|p|²/m is under 0.01 eV. The first transition at that point whose mean Kane energy is 1 eV or more lies 2.53 eV higher.", "Direct absorption that is under 1 per μm, but can still matter in a thick piece, begins at the least direct gap of 4.52 eV.", "The polarisations' onsets lie close together: their spread, from where one reaches 1 per μm to where all do, is 0.01 eV.", "Up to 12 eV, the mean ε₂, smoothed by 0.1 eV, has peaks of 5.7 at 8.0 eV and 3.4 at 10.1 eV.", "The shift exceeds the gap that it corrects, so the strength of the absorption near the edge is uncertain. Where that absorption is strong, the index is uncertain too, even at long wavelengths. In a magnet one shift for all transitions is crude, and those within an ion's own shell, which colour many such crystals, are missing. With Tl, spin–orbit coupling could lower the edge by anything from almost nothing to about 1.2 eV, and no value from this spectrum is corrected for that. If p, d or f levels of Tl form a band edge, spin–orbit coupling mixes them, which can brighten a weak or forbidden transition, though not one that parity forbids. r²SCAN+U misplaces the f levels of Ce, so the transitions from or to them are unreliable.", "The remaining notes are on the crystal's structure and ground state.", "The magnetic order is undecided, since the lowest states are too close to rank with confidence. The spins lie 7.3 Å or more apart and hardly couple, so they would be paramagnetic at all but the lowest temperatures."]}, "run_times": {"this_property": ["HSE06 single point with band energies (18 atoms, 12 k-points, bands at 2 k-points, spin-polarised): 3.5 min on 16 vCPUs (Intel Xeon).", "r²SCAN+U single point with independent-particle optics, 2 runs (18 atoms, 75 k-points, spin-polarised): 44 s (1 k-point for the optics, 62 empty bands) and 11 min (135 empty bands, k·p interpolation between the k-points) on 16 vCPUs (Intel Xeon).", "Together these used 4.2 vCPU-hours."]}}